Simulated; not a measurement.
{"what": "The passage of one Ir atom through monolayer h-BN with a single B vacancy whose 3 rim atoms are replaced by O.", "series": ["Metals through monolayer h-BN with a single B vacancy whose 3 rim atoms are replaced by O (the metal changes)", "Ir through openings in monolayer h-BN (the opening changes)"], "method": "Plane-wave PAW DFT in our DFT code, with a smooth cutoff about 570 eV, Gaussian smearing of 0.01 eV, a dipole correction and a search for lower electronic states at each minimum and top. Structures, and every value that names no other method, are from r²SCAN+rVV10 on Γ alone, at its own lattice constant. The values of HSE06+rVV10, rev-vdW-DF2, RPBE are single points at those structures, and not their own minima or saddles. HSE06's rVV10 has our DFT code's own fitted damping. RPBE has no dispersion. The periodic cell is neutral, with one guest, and the sheet free-standing, with no substrate, metal film or field. Energies are static, with no zero-point or thermal terms, and with collinear spin and no spin–orbit coupling.", "search": "The learned potential PET-MAD-S 1.6 proposed the structures: it dropped the atom on up to ten spots of each face (or of one, where they're alike) and put it at 16 random places in the sheet, all within 2.3 Å of the defect's middle, and relaxed 13 ways through, of which 1 had its minima relaxed in DFT. The minima and tops given here were then relaxed in r²SCAN+rVV10, with every atom free and the cell fixed, the tops by a climbing elastic band. The atom was also dropped into the widest channel in r²SCAN+rVV10 itself. The path is the lowest over all those hops, which may be joined through copies by symmetry. Hops that looked far lower than the highest weren't climbed. No path was tried on which the atom stays behind in place of one of the sheet's, so a lower route may exist.", "lab_check": "The barriers are unchecked, as we found no measured one for a metal's passage through a known opening. Against related measurements, mostly on supported sheets or bulk crystals, r²SCAN+rVV10 missed two of our marks. Taking a top under the free atom's energy plus 0.3 eV as passable, it gave 4 of 5 reported outcomes (3 of them inferred with DFT's help), but not the only one that was blocked, Au at bilayer silica. For K on graphene it gave a binding 46% (0.46 eV) stronger, and a height just over 7% lower, than those on graphite, against marks of 25% and 7%. It met our marks on 6 bond lengths in graphene's holes (1.2% off on average; 4 are EXAFS fits of N-doped carbon powders) and on adatoms' sites and magnetism (5 of 6 right, but not Co's site).", "known_errors": "The search can miss a lower path or minimum. A second one, with other random starts and twice the effort, moved 5 of 58 random cases' barriers by over 0.1 eV: one down by 0.4 eV (53%), and four up by 8 to 14%. Another learned potential led DFT to a barrier over 0.1 eV lower in 2 of 27 (by 4 to 5%), and to such a deeper minimum in 1 of 28 (by 7% of its binding). Cells about twice as large moved 10 barriers by 0.05 eV on average (1.5% of their mean, but 45% of the smallest), and their binding energies by up to 7%, though the cases that depend most on the k-mesh weren't among them. In 4 cases VASP, on the same structures, differed by up to 0.02 eV in the barrier (at most 8%) and up to 0.13 eV in the binding energy (29% of that one).", "definitions": "A minimum counts if the guest has pulled none of the sheet's atoms from its place and lies within 3.1 Å of the defect's axis, or else only where no other was found. A landing is the lowest such one that an atom dropped from that side relaxed into, which can lie within the sheet, or at which the proposed paths stopped at over 0.5 Å from the middle on that side, if the way from there has the same top. A barrier is the path's top over that landing, so it leaves out the energy to get away again afterwards. The binding energy is the free atom's and the empty sheet's, less that of the deepest minimum that counts, which needn't lie on the path. A height is over the sheet's middle plane, as that lies about the atom. The solid metal is fcc Ir.", "empty_sheet": {"cell": "O3B35N33", "unstrained_lattice_constant_A": 2.499, "faces_are_alike": true, "widest_straight_channel_radius_to_the_nuclei_A": 1.54, "buckling_A": 0.01, "cell_moment_muB": {"r²SCAN+rVV10": 0.0, "HSE06+rVV10": 0.0, "rev-vdW-DF2": 0.0, "RPBE": 0.0}, "highest_filled_and_lowest_empty_level_from_the_upper_vacuum_eV": {"r²SCAN+rVV10": [-6.14, -0.83], "HSE06+rVV10": [-6.69, -1.02]}, "about": "This is the lowest form that was found from starts near the plain cut. One whose atoms have hopped to other sites could be lower.", "largest_move_as_the_opening_relaxed_A": 0.1}, "free_atom_moment_muB": {"r²SCAN+rVV10": 3.0, "HSE06+rVV10": 3.0, "rev-vdW-DF2": 3.0, "RPBE": 3.0}, "outcome": "In its deepest minimum the guest has opened a bond of the sheet, and pushed one O 2.5 Å from its site. That minimum still counts, as each atom keeps at least half of its bonds.", "energies": {"binding_energy_eV": {"r²SCAN+rVV10": 1.52, "HSE06+rVV10": 1.21, "rev-vdW-DF2": 1.79, "RPBE": 0.96}, "top_over_the_free_atom_eV": {"r²SCAN+rVV10": 0.35, "HSE06+rVV10": 0.56, "rev-vdW-DF2": 0.03, "RPBE": 0.6}, "deepest_minimum_over_the_solid_metal_eV": {"r²SCAN+rVV10": 6.07}, "top_over_the_solid_metal_eV": {"r²SCAN+rVV10": 7.93}, "deepest_minimum_over_an_adatom_on_the_perfect_sheet_eV": {"r²SCAN+rVV10": -0.45, "HSE06+rVV10": -0.31, "rev-vdW-DF2": -0.8, "RPBE": -0.72}, "top_over_an_adatom_on_the_perfect_sheet_eV": {"r²SCAN+rVV10": 1.41, "HSE06+rVV10": 1.46, "rev-vdW-DF2": 1.02, "RPBE": 0.83}}, "landing_from_above": {"nearest_neighbours_A": {"O": [1.9, 2.18], "B": [1.98, 2.15]}, "guest_bader_charge_e": 0.21, "sheet_bonds_opened": ["B–O from 1.37 to 3.02 Å"], "largest_move_of_a_sheet_atom_A": 2.46, "cell_moment_muB": {"r²SCAN+rVV10": 1.0, "HSE06+rVV10": 1.0, "rev-vdW-DF2": 1.0, "RPBE": 1.0}, "highest_filled_and_lowest_empty_level_from_the_upper_vacuum_eV": {"r²SCAN+rVV10": [-4.65, -3.2], "HSE06+rVV10": [-5.41, -2.65]}}, "top_of_the_path": {"height_A": -2.12, "nearest_neighbours_A": {"O": [1.9], "B": [1.99]}, "guest_hirshfeld_moment_muB": 0.94, "guest_bader_charge_e": -0.02, "sheet_bonds_opened": ["B–O from 1.37 to 2.11 Å"], "largest_move_of_a_sheet_atom_A": 1.15, "cell_moment_muB": {"r²SCAN+rVV10": 1.0, "HSE06+rVV10": 1.0, "rev-vdW-DF2": 1.0, "RPBE": 1.0}, "highest_filled_and_lowest_empty_level_from_the_upper_vacuum_eV": {"r²SCAN+rVV10": [-5.12, -3.93], "HSE06+rVV10": [-5.77, -3.35]}, "energy_of_bending_the_sheet_alone_eV": 4.03}, "path": {"about": "From above to below, in r²SCAN+rVV10. Energies count from the landing from above, and the images' include the smearing's entropy.", "steps": [{"minimum_eV": 0.0, "height_A": 0.74, "nearest_neighbours_A": {"O": [1.9, 2.18], "B": [1.98, 2.15]}}, {"hop": "a copy of another by symmetry", "top_eV": 1.52, "images_height_A": [0.74, 0.67, 0.27, -0.9, -1.22, -1.49, -1.89, -1.93], "images_eV": [0.0, 0.09, 0.59, 1.52, 1.47, 1.27, 0.61, 0.53], "images_cell_moment_muB": [1.0, 1.0, 1.0, 1.0, 1.0, 1.0, 3.0, 3.0]}, {"minimum_eV": 0.53, "height_A": -1.93, "nearest_neighbours_A": {"O": [2.48, 2.48, 2.48]}}, {"hop": "climbed", "top_eV": 1.87, "images_height_A": [-1.93, -2.03, -2.17, -2.14, -2.12, -1.91, -1.52, -0.95, -0.74], "images_eV": [0.53, 0.67, 0.93, 1.11, 1.87, 1.45, 1.14, 0.15, 0.0], "images_cell_moment_muB": [3.0, 3.0, 3.0, 1.0, 1.0, 1.0, 1.0, 1.0, 1.0]}, {"minimum_eV": 0.0, "height_A": -0.74, "nearest_neighbours_A": {"O": [1.9, 2.18], "B": [1.98, 2.15]}}], "crosses_this_far_from_the_axis_A": 0.7}, "structures": {"about": "Cartesian positions in Å, from r²SCAN+rVV10, of the guest and of 24 of the sheet's atoms about its way.", "cell": [[14.996, 0.0, 0.0], [-7.498, 12.987, 0.0], [0.0, 0.0, 14.0]], "empty": ["O 1.34 -0.77 0.00", "B -1.22 2.17 0.00", "O 0.00 1.54 0.00", "N -1.25 3.62 0.00", "B 1.27 -2.14 0.00", "N 2.51 -2.89 0.00", "B 2.49 -0.03 0.00", "N 3.76 -0.73 0.00", "B 1.22 2.17 0.00", "N 2.46 1.42 0.00", "B 3.76 -2.17 0.00", "B -5.00 0.00 0.00", "N -3.76 -0.73 0.00", "B -2.50 -4.33 0.00", "N -1.25 -5.04 0.00", "B -3.76 -2.17 0.00", "N -2.51 -2.89 0.00", "B -2.49 -0.03 0.00", "O -1.34 -0.77 0.00", "B -3.72 2.15 0.00", "N -2.46 1.42 0.00", "B 0.00 -4.30 0.00", "B -1.27 -2.14 0.00", "N 0.00 -2.84 0.00"], "landing_from_above": ["Ir -0.59 -0.50 1.19", "O 1.31 -0.86 0.19", "B -1.28 2.22 0.18", "O -0.03 1.57 0.31", "N -1.25 3.63 -0.07", "B 1.31 -2.26 -0.06", "N 2.54 -2.93 -0.24", "B 2.49 -0.06 0.11", "N 3.74 -0.75 -0.03", "B 1.21 2.18 0.17", "N 2.43 1.39 0.15", "B 3.78 -2.20 -0.16", "B -4.98 0.00 0.17", "N -3.75 -0.71 0.41", "B -2.46 -4.32 0.06", "N -1.23 -5.07 -0.11", "B -3.70 -2.14 0.29", "N -2.43 -2.88 0.27", "B -2.63 0.13 0.91", "O -2.13 -0.04 2.21", "B -3.75 2.18 0.06", "N -2.51 1.51 0.31", "B 0.03 -4.37 -0.20", "B -1.13 -2.23 0.40", "N 0.06 -2.95 -0.08"], "top_of_the_path": ["Ir -1.28 -1.44 -2.63", "O 1.33 -0.80 -0.26", "B -1.23 2.19 0.10", "O -0.02 1.54 0.12", "N -1.25 3.63 0.19", "B 1.28 -2.17 -0.23", "N 2.51 -2.90 -0.03", "B 2.47 -0.05 -0.10", "N 3.75 -0.73 -0.03", "B 1.20 2.17 0.08", "N 2.44 1.40 0.00", "B 3.76 -2.18 0.00", "B -4.99 0.00 -0.10", "N -3.74 -0.70 -0.32", "B -2.50 -4.34 -0.14", "N -1.24 -5.06 -0.06", "B -3.73 -2.16 -0.32", "N -2.49 -2.92 -0.40", "B -2.54 0.10 -0.47", "O -1.41 -0.35 -1.08", "B -3.74 2.17 0.11", "N -2.49 1.47 0.01", "B 0.02 -4.34 -0.08", "B -1.21 -2.45 -0.91", "N 0.03 -2.91 -0.33"]}, "run_times": ["relaxation with r²SCAN+rVV10 in our DFT code (2 atoms): 4 s on 8 vCPUs (AMD EPYC).", "starting structures, relaxed by the learned potential PET-MAD-S 1.6 (71 atoms): 59 s on 4 vCPUs (AMD EPYC).", "r²SCAN+rVV10 relaxations in our DFT code, with searches for lower electronic states, 11 runs (71 to 72 atoms): 30 to 221 s each on 16 vCPUs (AMD EPYC).", "a search for resting places and paths, by the learned potential PET-MAD-S 1.6 (72 atoms): 1,759 s on 8 vCPUs (AMD EPYC).", "r²SCAN+rVV10 climbing elastic band in our DFT code, with a search for lower electronic states at its top, 4 runs (72 atoms): 1,415 to 3,111 s each on 16 vCPUs (AMD EPYC).", "single points in our DFT code, with searches for lower electronic states, by r²SCAN+rVV10, rev-vdW-DF2, RPBE, 4 runs (1 to 72 atoms): 81 to 225 s each on 16 vCPUs (AMD EPYC, Intel Xeon).", "HSE06+rVV10 single point in our DFT code, started from r²SCAN+rVV10's, with searches for lower electronic states, 4 runs (1 to 72 atoms): 21 to 33 s each on one H200.", "single points in our DFT code, with searches for lower electronic states, by r²SCAN+rVV10 (71 atoms): 56 s on 16 vCPUs (AMD EPYC).", "r²SCAN+rVV10 relaxation of the solid metal in our DFT code (1 atoms): 9 s on 8 vCPUs (AMD EPYC)."]}